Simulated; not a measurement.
{"formula": "MoO3", "space_group": "Pnma", "property": "relaxed structure and ground state", "method": {"name": "PBE", "program": "VASP 6.6.1", "in_general": "The crystal is relaxed with density functional theory in VASP, a plane-wave PAW code, using PBE, a GGA functional, with spin. DFT starts from a learned potential's guess (PET-MAD or PET-OMat) where that lies near the starting structure, and from the starting structure too where the guess goes far. A few collinear magnetic orders are tried wherever a moment survives, and the relaxation keeps the starting symmetry unless such an order lowers it. All this is at 0 K, for perfectly ordered crystals, without zero-point energy, spin–orbit coupling, a Hubbard U or long-range dispersion forces. VASP gives the energies, forces and stresses, and our own optimiser moves the atoms and the cell, with the stress corrected for the finite cutoff."}, "values": {"volume_Å3_per_atom": 15.18, "density_g_per_cm3": 3.94, "formation_energy_eV_per_atom": -1.917, "band_gap_eV": 1.95, "least_direct_gap_eV": 2.8, "magnetic_order": "none"}, "structure": {"cell": {"a": 16.741, "b": 3.684, "c": 3.94}, "sites": [["Mo", "4c", 0.0902, 0.25, 0.0726], ["O", "4c", 0.0773, 0.25, 0.5155], ["O", "4c", 0.19, 0.25, 0.0316], ["O", "4c", 0.4429, 0.25, 0.4975]], "relaxed_in": "PBE", "starting_structure": "a measured one from the Crystallography Open Database", "before_relaxation": {"space_group": "Pnma", "cell": {"a": 13.86, "b": 3.697, "c": 3.962}, "sites": [["Mo", "4c", 0.1013, 0.25, 0.085], ["O", "4c", 0.0881, 0.25, 0.5211], ["O", "4c", 0.2212, 0.25, 0.0348], ["O", "4c", 0.4361, 0.25, 0.5019]]}}, "measured": ["Measured at an unlisted temperature: a = 13.860 Å, b = 3.697 Å and c = 3.962 Å (Sitepu, Powder Diffraction, 2009; COD 9014987). The relaxed volume is 19.7% larger. In the measured cell, the relaxed fractional coordinates put every atom within 0.44 Å of its measured place."], "notes_on_the_results": {"notes": ["Relaxed MoO₃: space group Pnma, 16 atoms in the primitive cell, 15.18 Å³ per atom, 3.94 g/cm³", "Neighbours: Mo has 6 O (4 at 1.68 to 1.95, 1 at 2.21 and 1 at 2.48 Å) [MoO₆ octahedron, uneven bonds, angles 73 to 106°]. O1 has 2 Mo at 1.76 and 2.21 Å (167° apart). O2 has 1 Mo at 1.68 Å. O3 has 3 Mo (2 at 1.95 and 1 at 2.48 Å, the nearest two 142° apart). The shortest Mo–Mo distance is 3.58 Å.", "The strongest bonds, judged by their lengths, form layers, and the shortest contact between those is O–O at 3.36 Å.", "DFT ends in this structure from a learned potential's guess, which lay near the starting structure.", "Formation energy: −1.917 eV per atom, from bcc Mo (space group Im-3m) and O₂ molecules.", "Magnetism: no moments survive from a start with parallel spins.", "Band gap (PBE): 1.95 eV, indirect, from the zone-boundary point k = (0, 0.5, 0.5) to Γ. The least direct gap is 2.80 eV, at Γ. Here k is in the reciprocal axes of the conventional cell."]}, "run_times": {"this_calculation": ["VASP, PBE single point (16 atoms, 24 k-points, spin-polarised, light settings): 53 s on 32 vCPUs (AMD EPYC).", "The learned potential PET-OMat, finite-difference Hessian to precondition DFT's relaxation, 3 runs (16 atoms): 7 to 11 s each on 4 vCPUs, summing to 29 s.", "VASP, PBE relaxation, 3 runs (16 atoms): from 1.8 min (24 k-points, 3 steps) to 4.2 min (84 k-points, 5 steps) on 32 vCPUs (AMD EPYC), summing to 10 min.", "VASP, PBE single point with band energies (16 atoms, 40 k-points, bands at 92 k-points): 2.1 min on 32 vCPUs (AMD EPYC).", "Together these used 7.0 vCPU-hours."]}}